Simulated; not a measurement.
{"series": "Cu through monolayer 1H-WSe₂ with no defect, under biaxial tension", "what_changes": "the strain", "about": "These values are gathered from the members' own records, and the series may have further members that aren't given here. A pair of members is compared in the methods that have both. The methods disagree on it if two put it in opposite orders, each by more than any stated margin, and it's otherwise too close to tell if one is within that margin. Signs are counted likewise. A percentage is null where the mean size is within the margin. Agreement between methods doesn't show that they're right.", "quantities": [{"quantity": "the barrier for one neutral atom to pass through, from where it lands on the upper face (0 where it falls into the opening; a low one can hide a deep trap, as it leaves out the energy to get away), in eV", "methods_and_checks": ["Plane-wave PAW DFT in our DFT code, on a neutral, free-standing sheet. r²SCAN+rVV10 (in TaS₂ and NbS₂, rev-vdW-DF2) relaxed the minima and paths, which the learned potential PET-MAD-S 1.6 proposed, and the other functionals are single points at its structures. The barriers are unchecked, as we found no measured one for a metal's passage through a known opening. Against related measurements, mostly on supported sheets or bulk crystals, r²SCAN+rVV10 missed two of our marks. Taking a top under the free atom's energy plus 0.3 eV as passable, it gave 4 of 5 reported outcomes (3 of them inferred with DFT's help), but not the only one that was blocked, Au at bilayer silica. For K on graphene it gave a binding 46% (0.46 eV) stronger, and a height just over 7% lower, than those on graphite, against marks of 25% and 7%. It met our marks on 6 bond lengths in graphene's holes (1.2% off on average; 4 are EXAFS fits of N-doped carbon powders) and on adatoms' sites and magnetism (5 of 6 right, but not Co's site). The search can miss a lower path or minimum. A second one, with other random starts and twice the effort, moved 5 of 58 random cases' barriers by over 0.1 eV: one down by 0.4 eV (53%), and four up by 8 to 14%. Another learned potential led DFT to a barrier over 0.1 eV lower in 2 of 27 (by 4 to 5%), and to such a deeper minimum in 1 of 28 (by 7% of its binding). Cells about twice as large moved 10 barriers by 0.05 eV on average (1.5% of their mean, but 45% of the smallest), and their binding energies by up to 7%, though the cases that depend most on the k-mesh weren't among them. In 4 cases VASP, on the same structures, differed by up to 0.02 eV in the barrier (at most 8%) and up to 0.13 eV in the binding energy (29% of that one)."], "members": [{"member": "0%", "r²SCAN+rVV10": 2.17, "HSE06+rVV10": 2.36, "rev-vdW-DF2": 2.35, "RPBE": 2.67}, {"member": "2%", "r²SCAN+rVV10": 1.46, "HSE06+rVV10": 1.66, "rev-vdW-DF2": 1.6, "RPBE": 1.85}, {"member": "4%", "r²SCAN+rVV10": 0.98, "HSE06+rVV10": 1.19, "rev-vdW-DF2": 1.03, "RPBE": 1.23}, {"member": "6%", "r²SCAN+rVV10": 0.68, "HSE06+rVV10": 0.85, "rev-vdW-DF2": 0.74, "RPBE": 0.92}], "agreement": {"margin": 0.1, "all methods": {"on_each_member's_sign": {"agree": 4, "disagree": 0}, "on_each_pair's_order": {"agree": 6, "disagree": 0}}, "HSE06+rVV10 against r²SCAN+rVV10": {"on_each_member's_sign": {"agree": 4, "disagree": 0}, "on_each_pair's_order": {"agree": 6, "disagree": 0}, "mean_difference": 0.192, "mean_absolute_difference_as_percent_of_the_mean_size": 14.6, "mean_absolute_difference_in_changes_between_members_as_percent_of_their_mean_size": 2.6}, "rev-vdW-DF2 against r²SCAN+rVV10": {"on_each_member's_sign": {"agree": 4, "disagree": 0}, "on_each_pair's_order": {"agree": 6, "disagree": 0}, "mean_difference": 0.108, "mean_absolute_difference_as_percent_of_the_mean_size": 8.1, "mean_absolute_difference_in_changes_between_members_as_percent_of_their_mean_size": 9.5}, "RPBE against r²SCAN+rVV10": {"on_each_member's_sign": {"agree": 4, "disagree": 0}, "on_each_pair's_order": {"agree": 6, "disagree": 0}, "mean_difference": 0.345, "mean_absolute_difference_as_percent_of_the_mean_size": 26.1, "mean_absolute_difference_in_changes_between_members_as_percent_of_their_mean_size": 18.6}}}, {"quantity": "the atom's binding energy in the deepest minimum that was found at the opening with the sheet's atoms in their places, from the free atom (positive where it binds), in eV", "methods_and_checks": ["Plane-wave PAW DFT in our DFT code, on a neutral, free-standing sheet. r²SCAN+rVV10 (in TaS₂ and NbS₂, rev-vdW-DF2) relaxed the minima and paths, which the learned potential PET-MAD-S 1.6 proposed, and the other functionals are single points at its structures. The barriers are unchecked, as we found no measured one for a metal's passage through a known opening. Against related measurements, mostly on supported sheets or bulk crystals, r²SCAN+rVV10 missed two of our marks. Taking a top under the free atom's energy plus 0.3 eV as passable, it gave 4 of 5 reported outcomes (3 of them inferred with DFT's help), but not the only one that was blocked, Au at bilayer silica. For K on graphene it gave a binding 46% (0.46 eV) stronger, and a height just over 7% lower, than those on graphite, against marks of 25% and 7%. It met our marks on 6 bond lengths in graphene's holes (1.2% off on average; 4 are EXAFS fits of N-doped carbon powders) and on adatoms' sites and magnetism (5 of 6 right, but not Co's site). The search can miss a lower path or minimum. A second one, with other random starts and twice the effort, moved 5 of 58 random cases' barriers by over 0.1 eV: one down by 0.4 eV (53%), and four up by 8 to 14%. Another learned potential led DFT to a barrier over 0.1 eV lower in 2 of 27 (by 4 to 5%), and to such a deeper minimum in 1 of 28 (by 7% of its binding). Cells about twice as large moved 10 barriers by 0.05 eV on average (1.5% of their mean, but 45% of the smallest), and their binding energies by up to 7%, though the cases that depend most on the k-mesh weren't among them. In 4 cases VASP, on the same structures, differed by up to 0.02 eV in the barrier (at most 8%) and up to 0.13 eV in the binding energy (29% of that one)."], "members": [{"member": "0%", "r²SCAN+rVV10": 1.32, "HSE06+rVV10": 0.92, "rev-vdW-DF2": 0.99, "RPBE": 0.45}, {"member": "2%", "r²SCAN+rVV10": 1.37, "HSE06+rVV10": 1.04, "rev-vdW-DF2": 0.96, "RPBE": 0.37}, {"member": "4%", "r²SCAN+rVV10": 1.58, "HSE06+rVV10": 1.3, "rev-vdW-DF2": 1.06, "RPBE": 0.44}, {"member": "6%", "r²SCAN+rVV10": 1.89, "HSE06+rVV10": 1.63, "rev-vdW-DF2": 1.36, "RPBE": 0.75}], "agreement": {"margin": 0.1, "all methods": {"on_each_member's_sign": {"agree": 4, "disagree": 0}, "on_each_pair's_order": {"agree": 3, "disagree": 0, "too_close_to_tell": 3}}, "HSE06+rVV10 against r²SCAN+rVV10": {"on_each_member's_sign": {"agree": 4, "disagree": 0}, "on_each_pair's_order": {"agree": 5, "disagree": 0, "too_close_to_tell": 1}, "mean_difference": -0.318, "mean_absolute_difference_as_percent_of_the_mean_size": 20.6, "mean_absolute_difference_in_changes_between_members_as_percent_of_their_mean_size": 24.5}, "rev-vdW-DF2 against r²SCAN+rVV10": {"on_each_member's_sign": {"agree": 4, "disagree": 0}, "on_each_pair's_order": {"agree": 3, "disagree": 0, "too_close_to_tell": 3}, "mean_difference": -0.448, "mean_absolute_difference_as_percent_of_the_mean_size": 29.1, "mean_absolute_difference_in_changes_between_members_as_percent_of_their_mean_size": 37.0}, "RPBE against r²SCAN+rVV10": {"on_each_member's_sign": {"agree": 4, "disagree": 0}, "on_each_pair's_order": {"agree": 3, "disagree": 0, "too_close_to_tell": 3}, "mean_difference": -1.04, "mean_absolute_difference_as_percent_of_the_mean_size": 67.4, "mean_absolute_difference_in_changes_between_members_as_percent_of_their_mean_size": 49.5}}}]}